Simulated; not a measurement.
{"material": "amorphous SiO₂/largely crystalline HfO₂ with an oxide layer of 50% Ba and 50% Mg, at 10.9×10¹⁴ cations/cm²", "family": "thinner and thicker dipole layers between amorphous silica and largely crystalline hafnia", "design": {"dopant": "Ba", "codopant": "Mg", "share": 50, "cations": 12}, "added_cations_1e14_per_cm2": {"Ba": 5.44, "Mg": 5.44}, "method": "Learned potentials made this structure. NEP89 quenched the two films, and PET-MAD relaxed them, and then, with every mass set to 25 u, melted the middle of the stack at 5000 K, held it at 3200 K for 4.5 ps, cooled it to 1400 K in 9 ps and then to 100 K, and relaxed it. r²SCAN at 500 eV (PAW, Γ point, dipole correction) then relaxed it for up to 12 steps, towards 0.12 eV/Å. Atoms tagged 0 stayed where the potentials put them, and those tagged 2 moved as one body. The undoped stacks' and crystalline oxides' values were calculated beforehand in the DFT code, with the same PAW files. A threshold shift is the vacuum step of a blank, which is the same stack with a layer of HfO₂, less this stack's. The blank's layer has as many cations as this one. What HSE06 adds to the blank is taken from a blank with eight. No cell was tested for whether bonds still join the silica to the hafnia.", "check_against_measurements": "At this dose the method failed its check. With La, Al and Y, mean shifts from the blank were 0.37 V off, where predicting no shift gives 0.29, though the three came out in the measured order. From the stack with no layer, which wasn't the check's zero, they were 0.20 V off. The measured values were interpolated or scaled from other doses, and the other elements and quantities are unchecked at this one. No measured shift was compared for Ba. Measured with Mg alone, in other stacks: −0.2 V (Ritzenthaler et al., ICICDT 2015) and −0.5 V (Sato et al., VLSI Symposium 2008), both at unknown doses.", "limits": "There is no silicon channel, gate metal or fixed charge, and the layer was put at the interface by hand. The potentials have no explicit long-range electrostatics. PET-MAD's energies favour large dipoles more than r²SCAN's do, so it probably exaggerates differences between layers. The slab's free faces can set its gap. The melt's height is fixed by an assumed volume for each oxide, which the added thickness mostly repeats.", "note": "This is one small glass. Its step scatters from glass to glass by 0.6 to 1.2 V, depending on the layer, so only the mean of many is a prediction. A state's shares are as the DFT code divides it among the atoms, and another division would give other shares.", "zero_of_the_shifts": "The blank only adds HfO₂ to HfO₂, which should shift nothing, yet its vacuum step lies 0.41 ± 0.05 V from that of the stack with no layer, for an unknown cause. So the zero of these shifts is unsure by about that much, and those from the blank were mostly more negative than the measured ones.", "threshold_shift_of_all_cells_V": {"mean": -1.386, "standard_error": 0.094, "cells": 127, "mean_from_the_stack_with_no_layer": -0.976}, "r2SCAN": {"vacuum_step_hafnia_less_silica_eV": -0.63, "slab_gap_eV": 3.666, "highest_filled_state_shares": {"O": 0.95, "Si": 0.0, "Hf": 0.04, "Mg": 0.01, "Ba": 0.0}, "lowest_empty_state_shares": {"O": 0.4, "Si": 0.0, "Hf": 0.6, "Mg": 0.0, "Ba": 0.0}, "threshold_shift_V": -1.253, "largest_force_left_eV_per_angstrom": 0.635, "dopants": {"Ba": {"effective_coordination_number": 6.15, "oxygen_bond_angstrom": 2.754, "share_of_its_oxygens_on_Si": 0.64, "share_of_its_oxygens_on_Hf": 0.45}, "Mg": {"effective_coordination_number": 4.13, "oxygen_bond_angstrom": 1.995, "share_of_its_oxygens_on_Si": 0.48, "share_of_its_oxygens_on_Hf": 0.62}}, "Si_O_Si_bridges": 40, "oxygens_on_one_Si": 16, "O_O_bonds": 0}, "structure_from_the_learned_potentials": {"cell_angstrom": [10.5, 10.5, 30.0], "elements": "O O O Si O O O Si Si Si O O O O Si O O O O O O O O O O Si Si O O O Si Si O Si O O Si O O O Si Si Si O Si O O Si O O O O O O O O Si O Si O O Si Si O Si O Si Si O Si O O O Hf O O Hf O O Hf O O O Hf O O Hf Hf Hf O O Hf Hf O O O Hf Hf O O O O O O O Hf O Hf Hf Hf O O O O O O O Hf O O Hf O O Hf O Hf O O O Hf Hf O Hf O O O O O O O O Hf Hf O Mg Ba O O O Ba Ba Mg O Mg O O O O Ba O O Mg Mg O O Ba Ba Mg", "tags": "100111011010110110000010100110101110001000001010011100100010110000110111221221111112122221112211212222122111121212221111221121111111212112222121111111111111111111111111", "positions_angstrom": [[9.418, 8.965, 11.409], [8.244, 7.063, 5.174], [1.873, 1.411, 6.993], [5.137, 0.671, 15.903], [1.957, 4.6, 12.349], [2.101, 5.998, 10.165], [1.326, 9.439, 7.262], [8.24, 5.928, 11.064], [10.13, 2.935, 9.57], [7.905, 9.722, 8.469], [4.079, 4.599, 13.899], [9.821, 8.393, 6.452], [9.783, 6.086, 11.251], [4.472, 0.68, 14.358], [4.308, 3.884, 6.382], [2.542, 2.345, 13.642], [3.625, 3.99, 10.47], [9.495, 9.501, 8.798], [7.973, 9.884, 5.258], [5.726, 4.216, 5.658], [7.394, 2.097, 5.526], [3.8, 10.243, 7.487], [1.714, 8.584, 11.912], [7.485, 3.846, 7.575], [7.562, 5.815, 9.539], [7.238, 3.66, 5.962], [0.405, 1.994, 6.742], [1.129, 3.245, 10.164], [7.739, 4.596, 11.877], [1.698, 5.361, 7.729], [3.007, 0.793, 13.691], [2.68, 9.256, 8.11], [9.824, 10.424, 14.495], [2.952, 9.319, 11.255], [9.162, 2.351, 10.761], [7.784, 0.582, 7.588], [1.443, 4.853, 6.198], [3.001, 4.612, 5.688], [5.952, 3.012, 9.936], [8.394, 4.509, 5.184], [8.338, 4.94, 8.433], [3.43, 1.327, 7.382], [1.965, 6.646, 8.668], [0.536, 7.417, 8.725], [7.836, 8.855, 11.436], [4.382, 4.26, 7.986], [9.565, 4.364, 9.256], [0.031, 8.687, 7.854], [7.431, 8.528, 7.43], [2.472, 9.685, 9.678], [3.061, 0.314, 12.1], [7.206, 9.678, 12.643], [0.649, 3.451, 6.105], [0.347, 5.81, 5.395], [7.238, 9.564, 9.956], [4.195, 2.248, 6.295], [9.213, 5.822, 5.71], [9.158, 5.789, 7.337], [2.585, 4.022, 13.788], [9.852, 1.128, 5.862], [0.54, 8.104, 15.12], [2.091, 4.415, 10.767], [8.248, 0.815, 6.034], [3.086, 7.684, 8.049], [8.273, 8.459, 6.015], [10.147, 2.132, 8.137], [0.574, 9.717, 15.229], [4.567, 3.291, 9.293], [3.798, 1.894, 8.854], [8.474, 3.127, 12.199], [4.373, 8.633, 11.279], [7.361, 7.256, 11.565], [9.154, 1.03, 22.551], [5.23, 9.866, 23.252], [7.754, 2.349, 19.967], [3.956, 2.724, 24.449], [5.43, 6.187, 22.939], [0.212, 1.477, 18.945], [9.42, 8.028, 22.105], [2.983, 4.465, 20.389], [6.402, 5.654, 17.013], [6.279, 4.476, 19.643], [2.093, 2.706, 20.819], [2.85, 7.749, 24.195], [6.671, 8.301, 18.758], [1.062, 4.4, 22.756], [5.324, 2.654, 22.909], [7.784, 0.987, 24.087], [0.392, 6.396, 22.739], [5.049, 2.162, 20.717], [2.69, 0.447, 18.763], [5.65, 2.695, 18.789], [2.61, 4.403, 24.058], [3.411, 9.704, 24.644], [8.927, 3.74, 22.28], [7.223, 6.687, 21.878], [10.491, 2.598, 23.016], [2.67, 0.795, 20.683], [6.029, 8.135, 23.74], [6.878, 5.974, 24.436], [3.816, 4.307, 22.413], [6.344, 4.372, 22.532], [8.723, 5.403, 15.341], [8.744, 9.508, 24.049], [1.155, 8.344, 23.286], [0.249, 6.484, 19.322], [1.734, 5.187, 18.91], [7.121, 9.683, 17.345], [8.114, 4.464, 20.509], [8.005, 7.608, 23.61], [10.016, 6.408, 17.43], [9.152, 2.657, 24.568], [7.889, 6.213, 19.22], [1.479, 2.733, 24.621], [1.58, 6.158, 24.5], [1.134, 0.741, 23.08], [9.657, 8.473, 19.451], [7.984, 7.964, 20.403], [4.517, 6.137, 20.593], [3.945, 3.822, 18.755], [10.241, 9.837, 22.487], [3.883, 7.777, 22.537], [0.945, 10.146, 20.814], [5.81, 6.32, 18.746], [6.167, 0.044, 24.826], [8.416, 4.988, 17.29], [6.018, 0.573, 18.692], [3.952, 9.597, 20.603], [4.15, 7.598, 18.506], [3.23, 7.732, 20.359], [8.964, 2.155, 18.266], [7.957, 8.658, 15.873], [7.916, 4.3, 23.934], [9.37, 4.135, 19.008], [6.447, 0.926, 22.522], [1.832, 6.441, 21.177], [7.001, 9.384, 21.317], [6.677, 2.739, 24.417], [9.308, 6.033, 23.946], [3.833, 0.928, 22.573], [4.035, 6.015, 24.458], [0.392, 9.98, 18.732], [2.709, 1.123, 24.22], [4.665, 2.026, 16.659], [9.344, 7.281, 15.706], [5.699, 0.904, 11.325], [4.919, 9.758, 16.665], [9.778, 5.845, 20.977], [0.844, 10.082, 16.78], [1.95, 2.661, 17.375], [0.126, 0.592, 12.213], [6.678, 0.712, 20.577], [7.318, 2.204, 12.79], [4.37, 9.806, 18.569], [9.736, 3.203, 13.172], [1.908, 10.389, 14.431], [7.236, 3.15, 17.446], [1.59, 4.412, 14.996], [2.348, 6.843, 16.612], [9.712, 3.229, 16.657], [8.767, 0.091, 18.028], [0.278, 7.633, 11.176], [7.906, 10.071, 14.439], [6.761, 0.648, 15.664], [1.6, 8.074, 19.008], [6.313, 3.602, 14.959], [4.834, 6.236, 11.819], [10.114, 4.044, 14.88]]}, "structure_after_r2SCAN": {"cell_angstrom": [10.5, 10.5, 30.0], "elements": "O O O Si O O O Si Si Si O O O O Si O O O O O O O O O O Si Si O O O Si Si O Si O O Si O O O Si Si Si O Si O O Si O O O O O O O O Si O Si O O Si Si O Si O Si Si O Si O O O Hf O O Hf O O Hf O O O Hf O O Hf Hf Hf O O Hf Hf O O O Hf Hf O O O O O O O Hf O Hf Hf Hf O O O O O O O Hf O O Hf O O Hf O Hf O O O Hf Hf O Hf O O O O O O O O Hf Hf O Mg Ba O O O Ba Ba Mg O Mg O O O O Ba O O Mg Mg O O Ba Ba Mg", "tags": "100111011010110110000010100110101110001000001010011100100010110000110111221221111112122221112211212222122111121212221111221121111111212112222121111111111111111111111111", "positions_angstrom": [[9.394, 8.99, 11.579], [8.244, 7.063, 5.174], [1.873, 1.411, 6.993], [5.097, 0.464, 15.752], [1.88, 4.534, 12.268], [2.23, 5.922, 10.102], [1.326, 9.439, 7.262], [8.263, 5.945, 11.074], [10.121, 2.955, 9.532], [7.905, 9.722, 8.469], [3.987, 4.597, 13.797], [9.821, 8.393, 6.452], [9.782, 6.153, 11.395], [4.411, 0.544, 14.224], [4.308, 3.884, 6.382], [2.509, 2.283, 13.62], [3.661, 3.9, 10.501], [9.495, 9.501, 8.798], [7.973, 9.884, 5.258], [5.726, 4.216, 5.658], [7.394, 2.097, 5.526], [3.8, 10.243, 7.487], [1.97, 8.344, 11.96], [7.485, 3.846, 7.575], [7.602, 5.851, 9.532], [7.238, 3.66, 5.962], [0.405, 1.994, 6.742], [1.137, 3.208, 10.105], [7.732, 4.57, 11.79], [1.698, 5.361, 7.729], [2.941, 0.712, 13.581], [2.68, 9.256, 8.11], [9.772, 10.413, 14.301], [2.969, 9.282, 11.172], [9.078, 2.326, 10.617], [7.784, 0.582, 7.588], [1.443, 4.853, 6.198], [3.001, 4.612, 5.688], [6.001, 2.987, 9.863], [8.394, 4.509, 5.184], [8.338, 4.94, 8.433], [3.43, 1.327, 7.382], [1.965, 6.646, 8.668], [0.536, 7.417, 8.725], [7.814, 8.851, 11.446], [4.382, 4.26, 7.986], [9.588, 4.404, 9.265], [0.031, 8.687, 7.854], [7.431, 8.528, 7.43], [2.383, 9.69, 9.664], [2.976, 0.296, 11.987], [7.056, 9.651, 12.589], [0.649, 3.451, 6.105], [0.347, 5.81, 5.395], [7.263, 9.554, 9.956], [4.195, 2.248, 6.295], [9.213, 5.822, 5.71], [9.158, 5.789, 7.337], [2.517, 3.977, 13.687], [9.852, 1.128, 5.862], [0.25, 7.941, 14.249], [2.12, 4.373, 10.697], [8.248, 0.815, 6.034], [3.086, 7.684, 8.049], [8.273, 8.459, 6.015], [10.147, 2.132, 8.137], [0.451, 9.472, 14.819], [4.593, 3.28, 9.282], [3.798, 1.894, 8.854], [8.424, 3.088, 12.056], [4.466, 8.771, 11.058], [7.34, 7.254, 11.555], [8.757, 0.811, 22.189], [4.833, 9.647, 22.89], [7.765, 2.168, 19.587], [3.559, 2.505, 24.087], [5.032, 5.968, 22.577], [0.208, 1.202, 18.389], [9.158, 7.696, 21.869], [2.89, 4.198, 19.974], [6.203, 5.471, 16.68], [6.139, 4.268, 19.369], [1.94, 2.447, 20.276], [2.453, 7.53, 23.834], [6.526, 8.074, 18.589], [0.665, 4.181, 22.394], [4.926, 2.435, 22.547], [7.386, 0.768, 23.725], [-0.005, 6.177, 22.377], [4.816, 2.072, 20.384], [2.559, 0.026, 18.411], [5.541, 2.468, 18.492], [2.212, 4.184, 23.697], [3.014, 9.485, 24.282], [8.571, 3.565, 21.921], [6.797, 6.654, 21.486], [10.094, 2.379, 22.654], [2.418, 0.519, 20.291], [5.632, 7.916, 23.379], [6.481, 5.755, 24.074], [3.419, 4.088, 22.052], [5.947, 4.153, 22.17], [8.517, 5.227, 14.977], [8.347, 9.289, 23.688], [0.758, 8.125, 22.924], [0.131, 6.125, 18.908], [1.693, 4.938, 18.476], [7.055, 9.431, 17.158], [8.004, 4.194, 20.063], [7.608, 7.389, 23.249], [9.998, 6.141, 16.956], [8.755, 2.438, 24.207], [7.773, 5.929, 18.717], [1.082, 2.514, 24.259], [1.183, 5.939, 24.138], [0.737, 0.522, 22.719], [9.589, 8.052, 18.916], [8.042, 7.624, 20.051], [4.273, 5.883, 20.3], [3.909, 3.681, 18.329], [9.844, 9.618, 22.126], [3.486, 7.558, 22.176], [0.694, 9.89, 20.433], [5.663, 6.079, 18.446], [5.77, -0.175, 24.465], [8.274, 4.8, 16.932], [5.98, 0.345, 18.506], [3.854, 9.348, 20.391], [4.035, 7.381, 18.234], [2.998, 7.483, 20.044], [8.952, 1.942, 17.843], [7.886, 8.476, 15.633], [7.519, 4.081, 23.572], [9.386, 3.955, 18.621], [6.05, 0.706, 22.16], [1.51, 6.19, 20.776], [7.946, 9.497, 20.748], [6.28, 2.52, 24.055], [8.911, 5.814, 23.585], [3.436, 0.708, 22.211], [3.638, 5.796, 24.096], [0.286, 9.642, 18.344], [2.312, 0.904, 23.858], [4.602, 1.787, 16.54], [9.202, 7.08, 15.34], [5.642, 0.85, 11.225], [4.89, 9.523, 16.455], [9.419, 5.728, 20.551], [0.711, 9.282, 16.387], [1.911, 2.534, 17.038], [0.123, 0.693, 12.016], [6.893, 0.566, 20.307], [7.284, 2.165, 12.668], [4.361, 9.524, 18.385], [9.754, 3.099, 12.941], [1.832, 10.274, 14.275], [7.161, 3.0, 17.161], [1.497, 4.377, 14.863], [2.291, 6.776, 16.33], [9.608, 3.016, 16.264], [8.727, -0.137, 17.696], [0.196, 7.632, 12.226], [7.872, 9.995, 14.306], [6.714, 0.494, 15.542], [1.489, 7.774, 18.638], [6.142, 3.461, 14.734], [4.741, 6.375, 11.751], [10.041, 3.973, 14.623]]}, "run_times": ["melt and quench of 2 cells with the learned potential PET-MAD, 64 runs (168 atoms): 2,081 to 5,093 s each on 4 vCPUs (AMD EPYC, Intel Xeon).", "r²SCAN relaxation, 127 runs (168 atoms): 87 to 958 s each on 16 vCPUs (AMD EPYC, Intel Xeon).", "HSE06 single point, 4 runs (168 atoms): 447 to 773 s each on 16 vCPUs (AMD EPYC, Intel Xeon)."]}